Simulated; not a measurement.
{"formula": "VBSe3", "space_group": "R-3", "property": "magnetic moments under pressure", "method": {"name": "r²SCAN+rVV10, from cells of slightly less and more volume with the shape and atoms relaxed, at 0 K", "program": "dft", "known_error": "In our tests of r²SCAN on three strongly magnetic metals, the net moment's fall with pressure was within 12% of the measured one in two of them, but three times too small in YFe₂, and in 29 crystals whose d ln m/d ln V was 1 or more, another meta-GGA found no magnetic order in half, and typically differed by a factor of two in the rest."}, "notes": ["Its molecules, chains or layers are only weakly bound to one another, so the modulus, and any slope per GPa, is rough.", "The remaining notes are on the crystal's structure and ground state.", "Without a U, r²SCAN+rVV10 can turn an insulating sulfide or selenide with moments into a metal, as r²SCAN did GaV₄S₈ in our tests, though most such metals had no gap in HSE06 either.", "r²SCAN+rVV10 can give a metal moments that are too large, or that the real one lacks, and can choose the wrong order."], "caution": "The crystal's structure or ground state is in some doubt; see the notes after the results.", "values": {"log_moment_slope_with_log_volume": 0.7, "hydrostatic_bulk_modulus_GPa": 39.2}, "structure": {"cell": {"a": 6.017, "c": 17.923}, "sites": [["V", "6c", 0, 0, 0.1669], ["B", "6c", 0, 0, 0.4522], ["Se", "18f", 0.0008, 0.323, 0.5834]], "relaxed_in": "r²SCAN+rVV10", "starting_structure": "a calculated one from the Alexandria database"}, "ground_state": {"method": "r²SCAN+rVV10", "program": "dft", "energy_above_hull_meV_per_atom": 67, "magnetic_order": "ferromagnetic", "kind_of_order_is_decided_in_this_method": false}, "notes_on_the_results": {"notes": ["With 2% less and more volume (steps of 0.02 in ln V), and the shape and atoms relaxed, in the same magnetic order, the pressure changes by +0.87 and −0.70 GPa, which is a bulk modulus of 39.2 GPa. Each 1% of volume changes a by 0.11% and c by 0.78%.", "The integral of the spin density's size, which is 0.43 μB per atom, changes by −1.55% when squeezed and by +1.27% when stretched, so d ln m/d ln V is 0.70. The net moment changes by +0.033 and −0.022 μB per formula unit.", "The remaining notes are on the crystal's structure and ground state.", "The magnetic order is undecided, since the lowest states are too close to rank with confidence."]}, "run_times": {"this_property": ["r²SCAN+rVV10 relaxation in a fixed cell, 7 runs (10 atoms, 448 k-points, spin-polarised): from 25 s (4 steps) to 68 s (5 steps) on 16 vCPUs, summing to 4.8 min."]}}